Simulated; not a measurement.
{"formula": "Cs3GaAs2", "space_group": "P2_1/c", "property": "spin–orbit splittings at the band edges", "method": {"name": "r²SCAN with spin–orbit coupling", "program": "dft", "known_error": "In our tests on 11 semiconductors with no atom heavier than tellurium, r²SCAN's split-off energies were typically 5% under the measured ones (in Carrier and Wei, arXiv:cond-mat/0403409), while its gaps are usually too narrow, and its spin splittings have had only one test against measurement (Sakano et al., arXiv:1205.3005)."}, "notes": ["The bands, and so the gap, were made self-consistent with spin–orbit coupling, with no atom moved.", "The crystal has an inversion, which with time reversal keeps every level twofold, so no band's spins are split.", "Coordinates of k are in the reciprocal axes of the conventional cell.", "The remaining notes are on the crystal's structure and ground state.", "The gap in r²SCAN+rVV10 is typically 20 to 30% too narrow, by our tests."], "values": {"r²SCAN_gap_without_the_coupling_eV": 1.23, "r²SCAN_gap_with_the_coupling_eV": 1.22, "valence_top_at": "zone-boundary point k = (0.5, 0, 0)", "conduction_bottom_at": "Γ", "valence_spin_splitting_meV": 0, "valence_spin_splitting_coefficient_α_eV_Å": 0, "conduction_spin_splitting_meV": 0, "conduction_spin_splitting_coefficient_α_eV_Å": 0}, "structure": {"cell": {"a": 11.248, "b": 8.791, "c": 19.309, "beta": 98.74}, "sites": [["Cs", "4e", 0.0789, 0.0425, 0.2441], ["Cs", "4e", 0.1561, 0.5188, 0.9694], ["Cs", "4e", 0.2608, 0.0837, 0.9246], ["Cs", "4e", 0.293, 0.1249, 0.6609], ["Cs", "4e", 0.3568, 0.7369, 0.2919], ["Cs", "4e", 0.3775, 0.5705, 0.613], ["Ga", "4e", 0.0476, 0.62, 0.5557], ["Ga", "4e", 0.4622, 0.0552, 0.4237], ["As", "4e", 0.0433, 0.1573, 0.0664], ["As", "4e", 0.1072, 0.6978, 0.1407], ["As", "4e", 0.3993, 0.141, 0.309], ["As", "4e", 0.491, 0.7064, 0.9691]], "relaxed_in": "r²SCAN+rVV10", "starting_structure": "a measured one from the Crystallography Open Database"}, "ground_state": {"method": "r²SCAN+rVV10", "program": "dft", "energy_above_hull_meV_per_atom": 0, "magnetic_order": "none"}, "notes_on_the_results": {"notes": ["Without the coupling, neither edge is a threefold level that lies clear of the other bands, so no split-off energy is given."]}, "run_times": {"this_property": ["r²SCAN single point, 2 runs (48 atoms): 22 s (9 k-points) and 31 s (24 k-points) on 16 vCPUs (Intel Xeon).", "r²SCAN single point with band energies, 2 runs (48 atoms, 9 k-points, bands at 27 k-points): 64 s to 2.0 min each on 16 vCPUs (Intel Xeon).", "r²SCAN+SOC single point with band energies (48 atoms, 9 k-points, with a search for the band edges over many further k-points): 2.5 min on 16 vCPUs (Intel Xeon).", "Together these used 1.7 vCPU-hours."]}}